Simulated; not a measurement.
{"formula": "InNbOCl4", "space_group": "C2", "property": "effective masses", "method": {"name": "r²SCAN+rVV10 without spin–orbit coupling or phonons, as the bare bands' conductivity masses, averaged over each edge's carriers at 300 K", "program": "The DFT code and BoltzTraP2 26.3.1", "known_error": "In our tests against HSE06 with spin–orbit coupling, r²SCAN's mean masses were 8% off for the electrons of 12 semiconductors and 13% off for the holes of nine, which were mostly too light."}, "notes": ["The layers lie in the bc plane.", "A carrier's mass is the harmonic mean over directions.", "The distance to the next band is the least at one k-point, among the states within 0.1 eV of the edge.", "Values are capped at 50 mₑ. A heavier mass is only rough, and the interpolation's noise can make it far too light.", "Coordinates of k are in the reciprocal axes of the conventional cell.", "The remaining notes are on the crystal's structure and ground state.", "The gap of a halide in r²SCAN+rVV10 is typically 25 to 35% too narrow, by our tests."], "values": {"electron_mass_mₑ": 1.3, "electron_masses_by_direction_mₑ": {"along c": 0.71, "along b": 1.2, "normal to the bc plane": "over 50"}, "electron_mass_within_layers_mₑ": 0.89, "electron_density_of_states_mass_mₑ": 3.5, "effective_density_of_conduction_states_at_300_K_per_cm3": 1.6e+20, "conduction_bottom_at": "zone-boundary point k = (0.5, 0.5, 0)", "distance_to_the_next_conduction_band_eV": 2.01, "hole_mass_mₑ": 0.81, "hole_masses_by_direction_mₑ": {"at 2° from c": 0.33, "along b": 2.4, "at 2° from the normal to the bc plane": 4.1}, "hole_mass_within_layers_mₑ": 0.58, "hole_density_of_states_mass_mₑ": 1.3, "effective_density_of_valence_states_at_300_K_per_cm3": 3.6e+19, "valence_top_at": "zone-boundary point k = (0, 0, 0.5)", "distance_to_the_next_valence_band_eV": 1.5}, "structure": {"cell": {"a": 12.034, "b": 3.962, "c": 7.314, "beta": 108.58}, "sites": [["In", "2a", 0, 0, 0], ["Nb", "2b", 0, 0.4936, 0.5], ["O", "2b", 0, 0.0482, 0.5], ["Cl", "4c", 0.1424, 0.5586, 0.337], ["Cl", "4c", 0.149, 0.5604, 0.8075]], "relaxed_in": "r²SCAN+rVV10", "starting_structure": "a calculated one from the Alexandria database"}, "ground_state": {"method": "r²SCAN+rVV10", "program": "dft", "energy_above_hull_meV_per_atom": 66, "magnetic_order": "none"}, "notes_on_the_results": {"notes": ["Electrons, whose edge lies at the zone-boundary point k = (0.5, 0.5, 0): 0.71 mₑ along c, 1.19 along b and 180 normal to the bc plane, with a harmonic mean of 1.33. Within the layers the mass runs from 0.71 mₑ along c to 1.19 along b, with a harmonic mean of 0.89. Their density-of-states mass, with all bands and valleys, is 3.45 mₑ. At the edge's own wavevector, the next band lies 2.36 eV higher. Among the states within 0.1 eV of the edge, that vertical distance falls to about 2.01 eV."]}, "run_times": {"this_property": ["r²SCAN+rVV10 single point with band energies, 2 runs (7 atoms, 72 k-points): 10 s (bands at 1 k-point) and 24 s (bands at 109 k-points) on 4 vCPUs (Intel Xeon).", "r²SCAN+rVV10 single point with band energies, 4 runs (7 atoms, 72 k-points): from 12 s (bands at 259 k-points) to 16 s (bands at 320 k-points) on 16 vCPUs (Intel Xeon), summing to 55 s.", "BoltzTraP2, band interpolation and Boltzmann transport (7 atoms, 2 bands, 629 irreducible k-points): 7 s on 4 vCPUs (Intel Xeon).", "Together these used 17 vCPU-minutes."]}}